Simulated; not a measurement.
{"material": "amorphous Nb₅₁Ta₁₇Ti₁₂Te₂₀ oxide", "family": "optical oxide films and glasses", "design": {"base": "Nb", "second": "Ti", "second_percent": 12, "third": "Te", "third_percent": 20, "fourth": "Ta", "fourth_percent": 17}, "nominal_atomic_percent": {"Nb": 15.27, "O": 70.06, "Ta": 5.09, "Te": 5.99, "Ti": 3.59}, "method": "One cell of this glass, which learned potentials quenched from the melt and DFT then relaxed. One cell's values scatter about the glass's. Springs kept the hot anions from pairing. So fast a quench leaves more disorder than a real glass has, and the composition may really crystallise or unmix. VASP then calculated the cells in r²SCAN+rVV10 at one k-point, without spin. A cell counts as relaxed if no force is over 0.15 eV/Å. A learned potential proposes how the ions follow a strain or a field, and directions in which it slides are pinned. That can leave one cell's modulus a fifth too high. The moduli are Voigt's averages, an upper bound. Neighbours are counted within 1.32 times the cation's usual distance to its three nearest anions, and their means are over the cations. The mean bond length averages each kind of bond's median. The formation energy is from the elements' crystals and molecules, whose runs had their own cutoff and k-meshes, with no correction. The electrons' responses are plain r²SCAN's. The spectrum is of independent electrons on a finer mesh, with the empty bands raised by HSE06's shift. Tauc's line is fitted where α is 30,000 to 200,000 per cm, and no gap is given where it ends well below the cells' lowest transitions. The index is at 633 nm, from ε∞ in a finite field, with that spectrum's dispersion.", "check_against_measurements": {"summary": "Against measurements on dense films and bulk glasses of oxides and oxynitrides, this method's mean error, and its root-mean-square error in a change, were: density 1% low and 5% (45 cases); Young's modulus 18% low and 21% (29 cases); index 1% high and 3% (34 cases); dielectric constant κ 3% low and 37% (76 cases); Tauc gap 13% low and 23% (31 cases, and 1 with no value). Over amorphous materials of all sorts, they were 1% high and 2% for 50 bond lengths, and 1% high and 13% for 53 coordination numbers. No formation energy or thermal conductivity was compared.", "properties": {"density": {"bar": "met", "least_change_taken_as_resolved": "12%"}, "Young's modulus": {"bar": "missed, with an error in a change of 21% (23% among films), against a bar of 11% and 64% for predicting no change", "least_change_taken_as_resolved": "26%"}, "refractive index": {"bar": "missed, with an error in a change of 4.1% among films, against a bar of 3.5% and 19% for predicting no change", "least_change_taken_as_resolved": "7%"}, "dielectric constant κ": {"bar": "missed, with an error in a change of 37% (45% among films), against a bar of 15% and 90% for predicting no change", "least_change_taken_as_resolved": "57%"}, "Tauc gap": {"bar": "missed, with an error in a change of 23%, against a bar of 9% and 39% for predicting no change", "least_change_taken_as_resolved": "26%"}, "mean bond length": {"bar": "missed, with an error in a change of 2.7% among films, against a bar of 2% and 22% for predicting no change", "least_change_taken_as_resolved": "4%"}, "mean coordination number": {"bar": "missed, with an error in a change of 13% (15% among films), against a bar of 10% and 69% for predicting no change", "least_change_taken_as_resolved": "17%"}}}, "atoms_in_the_cell": {"Nb": 15, "O": 68, "Ta": 5, "Te": 6, "Ti": 3}, "density_g_per_cm3": 5.174, "youngs_modulus_gpa": 80.119, "mean_coordination": 5.276, "mean_bond_length_angstrom": 1.956, "formation_energy_ev_per_atom": -2.603, "static_dielectric_constant": 22.391, "refractive_index": 2.198, "tauc_gap_ev": 3.746, "bulk_modulus_gpa": 59.664, "shear_modulus_gpa": 31.39, "electronic_dielectric_constant": 4.569, "hse06_gap_between_levels_at_gamma_ev": 3.714, "failures": [], "structure_from_the_learned_potential": {"cubic_cell_side_angstrom": 11.09, "positions_angstrom": {"Nb": [[2.912, 3.111, 6.265], [6.051, 5.963, 3.025], [7.359, 0.516, 7.256], [0.211, 3.977, 2.147], [5.787, 7.774, 10.838], [8.0, 8.501, 2.91], [5.228, 8.393, 7.281], [10.813, 0.335, 2.992], [3.483, 5.293, 1.779], [5.409, 4.708, 6.451], [8.75, 4.097, 7.974], [5.367, 0.313, 9.925], [10.71, 2.49, 10.419], [2.641, 10.892, 8.122], [3.213, 11.017, 2.355]], "O": [[10.724, 10.424, 4.703], [2.79, 1.338, 7.048], [8.153, 3.941, 9.817], [5.025, 4.25, 2.464], [3.928, 7.544, 9.852], [3.979, 4.205, 0.121], [4.087, 9.418, 2.65], [3.482, 0.654, 9.575], [8.862, 8.146, 4.342], [5.139, 6.629, 1.17], [6.107, 7.82, 3.62], [7.287, 0.814, 5.412], [8.991, 10.493, 2.767], [0.28, 1.986, 2.203], [6.867, 6.268, 10.291], [8.698, 10.243, 7.253], [9.31, 1.289, 10.797], [6.168, 9.346, 6.042], [0.465, 7.192, 8.979], [5.027, 6.558, 6.864], [9.372, 1.583, 3.807], [2.393, 10.745, 0.757], [11.009, 10.48, 1.375], [2.428, 6.445, 0.7], [6.19, 8.394, 8.819], [1.289, 3.427, 11.041], [9.508, 8.141, 1.607], [4.469, 0.155, 4.423], [10.611, 4.132, 3.768], [7.025, 8.569, 0.804], [2.09, 4.288, 2.467], [6.754, 10.124, 3.427], [1.288, 6.777, 4.238], [10.598, 8.326, 6.66], [5.597, 1.872, 10.913], [10.073, 9.926, 9.996], [4.245, 1.575, 2.193], [7.733, 6.394, 2.42], [0.822, 8.249, 0.305], [6.938, 4.505, 7.399], [5.106, 9.874, 10.839], [3.721, 9.561, 7.527], [0.769, 0.923, 9.996], [5.023, 2.885, 5.699], [10.469, 3.235, 8.805], [3.361, 4.938, 5.491], [3.898, 6.367, 3.334], [9.976, 3.686, 0.706], [7.381, 10.956, 9.614], [0.911, 10.452, 7.543], [7.114, 4.083, 1.151], [6.366, 2.27, 3.453], [2.204, 5.413, 9.343], [7.332, 1.208, 1.587], [1.091, 3.544, 6.547], [11.017, 5.904, 1.639], [5.596, 0.396, 7.976], [9.365, 5.776, 8.052], [2.001, 9.357, 9.574], [10.37, 1.149, 6.639], [1.649, 11.058, 3.35], [2.092, 7.106, 6.851], [3.897, 8.382, 5.188], [4.038, 3.943, 7.698], [2.839, 2.447, 4.511], [9.463, 3.683, 6.177], [6.21, 5.212, 4.743], [7.994, 2.048, 7.874]], "Ta": [[0.783, 10.256, 10.729], [2.12, 7.267, 10.084], [10.437, 10.251, 6.521], [2.848, 6.741, 5.09], [7.68, 0.757, 3.483]], "Te": [[0.181, 7.693, 2.089], [10.784, 2.592, 5.438], [8.222, 5.226, 0.117], [0.202, 6.662, 7.196], [2.808, 3.704, 9.847], [8.602, 10.628, 11.025]], "Ti": [[5.126, 9.396, 4.257], [4.611, 1.923, 4.135], [6.055, 2.579, 1.502]]}}, "structure_relaxed_by_dft": {"cubic_cell_side_angstrom": 11.129, "positions_angstrom": {"Nb": [[2.946, 3.106, 6.246], [6.02, 5.898, 3.217], [7.344, 0.543, 7.275], [0.253, 3.998, 2.238], [5.8, 7.772, 10.875], [8.05, 8.639, 2.804], [5.291, 8.393, 7.303], [10.9, 0.339, 3.049], [3.526, 5.36, 1.674], [5.432, 4.683, 6.659], [8.861, 4.131, 7.996], [5.339, 0.251, 9.945], [10.476, 2.726, 10.432], [2.698, 10.896, 8.046], [3.255, 11.05, 2.418]], "O": [[10.743, 10.496, 4.767], [2.844, 1.303, 6.978], [8.71, 3.966, 9.946], [5.159, 4.316, 2.341], [3.907, 7.626, 9.912], [3.825, 4.179, 0.074], [4.13, 9.436, 2.676], [3.434, 0.577, 9.553], [8.968, 7.955, 4.094], [5.038, 6.716, 1.101], [6.234, 7.833, 3.541], [7.27, 0.845, 5.416], [9.032, 10.496, 2.812], [0.416, 2.027, 2.421], [6.913, 6.206, 10.399], [8.696, 10.315, 7.286], [9.195, 1.374, 10.775], [6.23, 9.33, 6.053], [0.476, 7.305, 8.949], [5.06, 6.533, 7.0], [9.411, 1.589, 3.765], [2.429, 10.845, 0.803], [11.038, 10.609, 1.383], [2.392, 6.49, 0.681], [6.22, 8.397, 8.866], [1.042, 3.687, 11.053], [9.474, 8.149, 1.446], [4.516, 0.094, 4.478], [10.797, 4.192, 3.916], [7.036, 8.519, 0.875], [2.152, 4.354, 2.414], [6.8, 10.171, 3.473], [1.39, 6.848, 4.132], [10.631, 8.412, 6.673], [5.493, 1.771, 10.964], [10.143, 10.093, 10.011], [4.294, 1.556, 2.28], [7.599, 5.969, 2.256], [0.826, 8.361, 0.334], [6.956, 4.485, 7.628], [5.147, 9.865, 10.905], [3.726, 9.468, 7.549], [0.642, 1.147, 10.267], [5.087, 2.881, 5.77], [10.62, 3.229, 8.673], [3.391, 4.952, 5.574], [3.994, 6.316, 3.361], [9.927, 3.636, 0.994], [7.364, 10.995, 9.61], [0.906, 10.566, 7.624], [7.147, 3.805, 0.798], [6.414, 2.323, 3.454], [2.205, 5.531, 9.34], [7.295, 1.114, 1.601], [1.119, 3.528, 6.509], [11.034, 5.944, 1.664], [5.566, 0.339, 7.972], [9.384, 5.84, 7.98], [1.969, 9.467, 9.628], [10.361, 1.19, 6.688], [1.679, 11.03, 3.404], [2.078, 7.183, 6.797], [4.026, 8.314, 5.203], [4.044, 3.877, 7.774], [2.952, 2.449, 4.494], [9.505, 3.691, 6.194], [6.253, 5.191, 4.909], [7.969, 2.076, 7.909]], "Ta": [[0.815, 10.479, 10.786], [2.088, 7.406, 10.122], [10.455, 10.353, 6.594], [2.888, 6.747, 5.082], [7.712, 0.784, 3.491]], "Te": [[0.088, 7.748, 2.056], [10.832, 2.611, 5.463], [8.239, 5.272, 0.311], [0.204, 6.753, 7.182], [2.571, 3.784, 9.867], [8.627, 10.723, 10.993]], "Ti": [[5.207, 9.378, 4.238], [4.73, 1.872, 4.23], [6.056, 2.536, 1.473]]}}, "run_times": ["melt and quench on the learned potential PET-MAD-S 1.6 (with VASP's single points, to correct its pressure), 6 runs (97 to 100 atoms): 7,082 to 8,133 s each on 4 vCPUs (AMD EPYC).", "r²SCAN+rVV10 relaxation in VASP, 6 runs (97 to 100 atoms): 943 to 3,061 s each on 16 vCPUs (AMD EPYC, Intel Xeon).", "r²SCAN response to a field in VASP, 4 runs (97 to 100 atoms): 1,765 to 4,827 s each on 16 vCPUs (AMD EPYC, Intel Xeon).", "r²SCAN+rVV10 force constants in VASP, 4 runs (97 to 100 atoms): 834 to 1,052 s each on 16 vCPUs (AMD EPYC, Intel Xeon).", "r²SCAN+rVV10 elastic constants in VASP, 5 runs (97 to 100 atoms): 906 to 2,250 s each on 16 vCPUs (AMD EPYC, Intel Xeon).", "HSE06 levels in VASP, 4 runs (97 to 100 atoms): 208 to 452 s each on 16 vCPUs (AMD EPYC, Intel Xeon).", "r²SCAN optical spectrum in VASP, 4 runs (97 to 100 atoms): 889 to 1,093 s each on 16 vCPUs (AMD EPYC, Intel Xeon).", "r²SCAN response to a field in VASP (again, by damped steps, as the Born charges had missed their sum rule), 2 runs (97 to 100 atoms): 2,874 to 5,228 s each on 16 vCPUs (Intel Xeon).", "r²SCAN+rVV10 elastic constants in VASP, with no result: 922 s on 16 vCPUs (AMD EPYC)."]}